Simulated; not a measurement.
{"formula": "La2Pd2O5", "space_group": "P4_2/m", "property": "point defect", "of": {"defect": "Cl on O's site", "site": ["O", "8k", 0.2018, 0.5944, 0.2423]}, "method": {"name": "DD-RSH-CAM supercell at one k-point, with the atoms held where r²SCAN left them after a search in PBEsol, and corrected for its size", "program": "VASP 6.6.1, with our DFT code for the band gap and the permittivities, and pydefect 0.10.1 for the correction", "known_error": "Seventeen donors' levels were 0.19 eV from measured ones on average, but the six deeper than 0.1 eV were 0.4 off and the worst 1.7."}, "notes": ["Charges from +1 to −1 were calculated, in a supercell of 72 atoms whose images lie 11.0 Å apart. There, at one mean-value k-point, away from Γ, VASP relaxed twelve defect structures with PBEsol, and then, with r²SCAN, the best at each charge that the defect held. A relaxation stops, often at its first step in the second functional, once it is predicted to gain under 4 meV more in the first or 8 meV in the second, and that gain is counted. One that runs out of steps may have up to 50 meV left. The size correction (after Kumagai and Oba) uses a static permittivity of 17.4 to 18.0 by axis. Of two sites it is on the one that is lowest at a charge of +1, by 0.50 eV in PBEsol. Its other charges were started only there, and on another site its levels may differ.", "VASP then ran DD-RSH-CAM on four of the defect's structures and on the perfect cell, with the atoms held. Those are the states that were stable in r²SCAN or might become so, and the hybrid hasn't tested any other charge. The valence-band top is the perfect cell's highest level, moved by r²SCAN's step from its k-point to the true top, and the gap of 3.8 eV is DD-RSH-CAM's by our DFT code. DD-RSH-CAM's share of exact exchange falls from 100% at short range to 15% at long range, which is the inverse of the crystal's electronic permittivity, and is half way between at 0.3 Å. Where a band edge is made of d levels whose shell isn't full, DD-RSH-CAM's gap can be far too wide: by 1 to 3 eV in the monoxides from MnO to NiO (Liu et al., 2020, J. Phys.: Condens. Matter 32, 015502). In our tests it is 0.7 eV too wide in TiO₂, whose shell is empty, and in LiCoO₂, whose cobalt has no moment, it is 6.5 eV where HSE06 gives 4.2.", "Each charge's spin was chosen at a k-point that splits degenerate levels, and in PBEsol unless another came close there, so a higher one may be the true one. Only the nearest neighbours are listed, so longer bonds may be left out.", "The remaining notes are on the crystal's structure and ground state.", "In our tests on compounds of Rh, Ir, Pd, Pt or Au with oxygen or a halogen, the gap in r²SCAN was typically 30 to 50% narrower than HSE06's, which may itself be too wide."], "caution": "Some of these results are doubtful; see the notes after them.", "values": {"host_band_gap_eV": 3.77, "stable_charges": [1, 0, -1], "transition_levels": [{"charges": "+1/0", "above_valence_band_eV": 2.29, "below_conduction_band_eV": 1.48}, {"charges": "0/-1", "above_valence_band_eV": 2.67, "below_conduction_band_eV": 1.09}]}, "structure": {"cell": {"a": 6.711, "c": 5.625}, "sites": [["La", "4j", 0.1078, 0.2632, 0], ["Pd", "4j", 0.4052, 0.6898, 0], ["O", "2e", 0, 0, 0.25], ["O", "8k", 0.2018, 0.5944, 0.2423]], "relaxed_in": "r²SCAN", "starting_structure": "a measured one from the Crystallography Open Database"}, "ground_state": {"method": "r²SCAN", "program": "our DFT code", "energy_above_hull_meV_per_atom": 0, "magnetic_order": "none"}, "notes_on_the_results": {"notes": ["As the Fermi level rises through the gap, the defect's charge goes from +1 to 0, then −1. (+1/0) lies 2.29 eV above the valence-band top and 1.48 eV below the conduction-band bottom. (0/−1) lies 2.67 eV above the valence-band top and 1.09 eV below the conduction-band bottom.", "Counting from the valence-band top, the study from r²SCAN's energies, in HSE06's gap of 2.9 eV, has (+1/0) at 2.12 eV; (0/−1) at 2.39 eV. That puts (+1/0) 0.75 eV and (0/−1) 0.49 eV below HSE06's conduction-band bottom.", "At a charge of +1, it has 2 Pd at 2.23 to 2.28 Å and 3 La at 2.76 to 2.88 Å, where O had 2 Pd at 2.03 to 2.06 Å and 3 La at 2.50 to 2.68 Å. At a charge of 0, with one unpaired electron and 71% of the atoms' spin on one Pd, it has 2 Pd at 2.22 to 2.38 Å and 3 La at 2.75 to 2.85 Å, where O had 2 Pd at 2.03 to 2.06 Å and 3 La at 2.50 to 2.68 Å. At a charge of −1, with two unpaired electrons and 70% of the atoms' spin on two Pd, it has 2 Pd at 2.29 to 2.42 Å, 3 La at 2.74 to 2.83 Å and 1 O at 2.78 Å, where O had 2 Pd at 2.03 to 2.06 Å and 3 La at 2.50 to 2.68 Å, and lies 0.3 Å off the site.", "At a charge of −1, DD-RSH-CAM leaves a force of 0.7 eV/Å, net of any in the perfect cell, on an atom, so that state might gain up to some tenths of an eV by relaxing."]}, "run_times": {"this_property": ["Our DFT code, r²SCAN DFPT permittivity and Born charges with their ground state (18 atoms, 54 k-points, further k-points of its own for the field's response): 22 s on 16 vCPUs (AMD EPYC).", "Our DFT code, RPA@r²SCAN dielectric matrix at one q-point with its ground state (18 atoms, 2 k-points, 1,057 empty bands, 150 eV screening cutoff): 23 s on 16 vCPUs (AMD EPYC).", "Our DFT code, DD-RSH-CAM single point (18 atoms, 54 k-points): 84 s on 16 vCPUs (AMD EPYC).", "Our DFT code, DD-RSH-CAM's screened stand-in single point with band energies (18 atoms, 54 k-points, bands at 2 k-points): 2.1 min on 16 vCPUs (AMD EPYC).", "Our DFT code, r²SCAN single point (18 atoms, 36 k-points): 9 s on 4 vCPUs (AMD EPYC).", "Our DFT code, HSE06 single point with band energies (18 atoms, 54 k-points, bands at 2 k-points): 1.9 min on 16 vCPUs (AMD EPYC).", "Our DFT code, r²SCAN single point with band energies (18 atoms, 90 k-points, bands at 4 k-points): 11 s on 4 vCPUs (AMD EPYC).", "Our DFT code, r²SCAN DFPT Γ-point phonons, permittivity and Born charges with their ground state (18 atoms, 54 k-points, further k-points of its own for the field's response): 55 s on 16 vCPUs (AMD EPYC).", "pydefect, finite-size charge corrections, 21 runs: 1 to 3 s each on 4 vCPUs, summing to 49 s.", "Its runs, timed or not, include those on the perfect crystal, and the semilocal search for the defect's structures."]}}